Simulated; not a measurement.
{"formula": "Ce3Ni2Ga2", "space_group": "Pbcm", "property": "orbital make-up of the electronic states", "method": {"name": "r²SCAN, with Löwdin's projections of the states", "program": "our DFT code", "known_error": "In our tests on 61 crystals, our DFT code and VASP agreed within 0.05 eV on a centre and 1 point on a share nine times in ten, but another choice of orbitals often changes a share by 10 to 60% of itself, and typically moves a centre by 0.1 eV, or by 0.3 for an early metal's d and 0.7 for a metal's p."}, "notes": ["Our DFT code projects the states on free atoms' orbitals, made orthogonal by Löwdin's method, and our own script averages over energy, so counts and shares are approximate.", "A shell's centre is the mean energy of the middle 80% of its filled states, over all its element's atoms, and its marks are the means around their 10% and 90% points. Its count includes its share of the bonds, so a formally empty shell has one too.", "Energies are from the Fermi level, and states are counted down to −12 eV, or −17 for Ce 5d, Ga 4s and Ga 4p. A shell may have gaps between its marks, so its centre is a mean and needn't be a level. Weight in a distant band can pull a mark far out, and the centre too.", "Densities of states are of both spins, and are converged to about 5%, except beside narrow peaks and in dips. Those at the Fermi level are averaged over about 0.1 eV, so beside a steep edge they take in its tail.", "The rest of the states lies in shells that aren't named, such as most elements' outer s, or in no orbital, as between the atoms. Most metals' empty p shells aren't projected on, so their neighbours' counts and shares take in part of that weight.", "The d shell of Ce is wide enough to take in part of the neighbours' states, so its weight in the filled states and at the Fermi level can be too high.", "These states are calculated without spin–orbit coupling, which would split Ce 4f.", "The remaining notes are on the crystal's structure and ground state.", "r²SCAN leaves the 4f electron of trivalent Ce at the Fermi level, which can make an insulator a metal. A partly filled 4f shell has several states in r²SCAN, and a calculation can end in one that is up to 0.1 eV per atom above the lowest.", "r²SCAN can give a metal moments that are too large, or that the real one lacks, and can choose the wrong order."], "caution": "The crystal's structure or ground state is in some doubt; see the notes after the results.", "values": {"filled_shells": {"Ce 5d": {"electrons_per_atom": 2.3, "centre_eV": -2.04, "lower_mark_eV": -5.5, "upper_mark_eV": -0.3}, "Ce 4f": {"electrons_per_atom": 1.1, "centre_eV": -0.42, "lower_mark_eV": -1.9, "upper_mark_eV": -0.1}, "Ni 3d": {"electrons_per_atom": 8.8, "centre_eV": -2.12, "lower_mark_eV": -2.9, "upper_mark_eV": -1.2}, "Ga 4s": {"electrons_per_atom": 1.1, "centre_eV": -6.45, "lower_mark_eV": -7.3, "upper_mark_eV": -3.7}, "Ga 4p": {"electrons_per_atom": 2.2, "centre_eV": -1.93, "lower_mark_eV": -3.8, "upper_mark_eV": -0.4}}, "states_at_the_fermi_level_per_eV_per_atom": 1.3, "mean_states_per_eV_per_atom_in_ranges_from_the_fermi_level": {"−1.5 to 0 eV": 1.03, "−0.3 to 0 eV": 1.53, "0 to 0.3 eV": 1.17, "0 to 1.5 eV": 3.22}, "shares_at_the_fermi_level_percent": {"Ce 4f": 56, "Ce 5d": 23, "Ga 4p": 8, "Ni 3d": 8, "the rest": 4}, "states_at_the_fermi_level_per_eV_per_atom_of_its_element": {"Ce 5d": 0.71, "Ce 4f": 1.68, "Ni 3d": 0.37, "Ga 4s": 0.017, "Ga 4p": 0.38}}, "structure": {"cell": {"a": 5.64, "b": 8.128, "c": 12.753}, "sites": [["Ce", "4d", 0.1494, 0.2445, 0.25], ["Ce", "8e", 0.3419, 0.5983, 0.0943], ["Ni", "8e", 0.1148, 0.5352, 0.5873], ["Ga", "4c", 0.1495, 0.25, 0], ["Ga", "4d", 0.3408, 0.8932, 0.25]], "relaxed_in": "r²SCAN", "starting_structure": "a calculated one from the Materials Project"}, "ground_state": {"method": "r²SCAN", "program": "our DFT code", "energy_above_hull_meV_per_atom": 40, "magnetic_order": "ferromagnetic", "kind_of_order_is_decided_in_this_method": false}, "notes_on_the_results": {"notes": ["Within 1.5 eV of the Fermi level the density of states, per eV and atom and averaged over about 0.1 eV, is highest (5.99) at +1.40 eV. Within 1.5 eV of the Fermi level it is lowest (0.81) at −1.25 eV.", "The remaining notes are on the crystal's structure and ground state.", "The magnetic order is undecided, since the lowest states are too close to rank with confidence."]}, "run_times": {"this_property": ["Our DFT code, r²SCAN single point with density of states, with its SCF unconverged (28 atoms, 105 k-points, 576-point k-mesh for the density of states, spin-polarised): 10 min on 16 vCPUs (Intel Xeon).", "Our DFT code, r²SCAN single point with density of states (28 atoms, 105 k-points, 576-point k-mesh for the density of states, spin-polarised): 19 min on 32 vCPUs (AMD EPYC).", "Together these used 13 vCPU-hours."]}}